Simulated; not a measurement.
{"formula": "Sr4Mg3Ag2", "space_group": "C2/m", "property": "optical response and colour of a metal", "method": {"name": "r²SCAN", "program": "dft", "known_error": "In our tests on 21 metals, its reflectance near 633 nm missed the measured one by 4 percentage points in the median, but by 19 to 28 in copper, TiN and AuAl₂, and in an earlier test by 38 in VN."}, "notes": ["The spectrum is that of independent particles, without local fields or spin–orbit coupling. The free electrons' damping isn't calculated, but taken as 0.1 eV. The transitions between bands are smeared by 0.1 eV, and their lifetimes, which would smooth peaks and dips, are left out.", "A reflectance is a flat surface's at normal incidence, and the colour is that of its mirror reflection in daylight. They and ε are means over polarisations. The film is free-standing and has that mean ε, and the sunlight is AM1.5G. The sphere is far smaller than the wavelength, and a value for a range is a mean over photon energy.", "r²SCAN puts the filled d bands of Ag too high, so any transitions from them begin too low, in a true metal by some tenths of an eV.", "The lowest plasmon is taken as the first energy at which ε₁ rises through zero with an ε₂ under 2, or under 5 if that zero is sharp. The strongest peak of energy loss can lie far higher."], "values": {"unscreened_plasma_energy_of_free_electrons_eV": 3.33, "least_unscreened_plasma_energy_over_polarisations_eV": 2.91, "polarisation_of_plasmon_and_onset": "in the direction in which the crystal conducts best", "lowest_plasmon_eV": 5.01, "interband_onset_eV": null, "reflectance_percent": {"450 nm": 63, "550 nm": 71, "633 nm": 72, "650 nm": 73}, "permittivity_at_633_nm": {"ε1": -11, "ε2": 8.0}, "interband_ε2": {"0.5 eV": 80, "0.75 eV": 53, "1 eV": 31, "1.25 eV": 20, "1.5 eV": 13, "2 eV": 7.6, "3 eV": 3.7, "5 eV": 1.7}, "plasmonic_quality_−ε1/ε2_at_633_nm": 1.3, "colour_CIELAB": {"L*": 87, "a*": -1, "b*": 6, "C*": 6}, "sunlight_absorbed_by_an_opaque_piece_percent": 28, "daylight_through_a_10_nm_film_percent": 48, "width_of_hyperbolic_range_eV": 0.0, "absorption_of_a_small_sphere_in_water_um2_per_um3": {"400 to 700 nm": 43, "700 to 1350 nm": 4.8}, "mean_interband_ε2_from_800_to_2500_nm": 36}, "structure": {"cell": {"a": 17.671, "b": 4.484, "c": 8.121, "beta": 109.91}, "sites": [["Sr", "4i", 0.2307, 0, 0.189], ["Sr", "4i", 0.4201, 0, 0.6352], ["Mg", "2a", 0, 0, 0], ["Mg", "4i", 0.0918, 0, 0.7253], ["Ag", "4i", 0.4024, 0, 0.0519]], "relaxed_in": "r²SCAN", "starting_structure": "a calculated one from the Alexandria database"}, "ground_state": {"method": "r²SCAN", "program": "dft", "energy_above_hull_meV_per_atom": 53, "magnetic_order": "none"}, "notes_on_the_results": {"notes": ["The free electrons' plasma energy is 3.33 eV (3.8 along b, 3.2 at 3° from c and 2.9 nearly perpendicular to the bc plane). The plasmon is given for light polarised in the direction in which the crystal conducts best. With the transitions between bands, the lowest plasmon lies at 5.01 eV, where that polarisation's ε₁ rises through zero and ε₂, with the free electrons' part, is 1.6.", "Up to 8 eV, the mean ε₂ of the transitions between bands has a local peak of 2.4 at 5.6 eV. For light polarised in the direction in which the crystal conducts best, the ε₂ of the transitions between bands is already over 1 at 0.3 eV, the lowest energy that is looked at, so no onset is given. A clear window, in which it stays under 1 just above the plasmon, is looked for only where the plasmon lies under 5 eV.", "At 633 nm, depending on the polarisation, the reflectance runs from 66 to 75%, a contrast of 9 points.", "Between 0.5 and 5 eV, a small sphere of it in water absorbs with its most prominent peak at 3.64 eV, where its cross-section for each volume is 140 μm² per μm³ and ε is −2.6 + 1.8i for the polarisation that absorbs most. The sphere's plasmon needs ε₁ near −3.5 and a small ε₂.", "From 5.01 eV to 5.48 eV, ε₁ is negative for one polarisation and positive for another. But to count as hyperbolic it has to be larger in size than ε₂ in both, and no such range is 0.05 eV wide. Within that stretch it comes nearest at 5.29 eV, where ε is −0.35 + 2.2i at 6° from c and 0.36 + 2.3i along b."]}, "run_times": {"this_property": ["r²SCAN single point with independent-particle optics (9 atoms, 192 k-points, 96-point k-mesh for the optics, 156 bands, k·p interpolation between the k-points): 2.1 min on 4 vCPUs (AMD EPYC)."]}}